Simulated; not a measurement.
{"step": "cyclo[CH2CH2CHCHCH2CHCHCH]* → cyclo[CCH2CH2CHCHCH2CHCH]* + H*", "face": "Rh(211)", "about": "Part of a network of reactions for the thermal atomic layer deposition of Rh on itself. The slab was cut from the crystal at rev-vdW-DF2's lattice (a = 3.811 Å), and is 8.4 Å thick, with its lowest 50% of atoms held. It has (111) terraces three atoms wide, between (100) steps. In rev-vdW-DF2's tests of this slab with Cl, CO and an adatom, a finer k-mesh than the energies' moved an energy of adsorption by up to 0.02 eV (1.3%), a wider cell (where the site was the same) by 0.006 eV (0.4%), and more held layers by 0.03 eV (1.7%), where the percentages are of those energies' mean size. The clean slab has no moment in rev-vdW-DF2, but r²SCAN+rVV10 has a magnetic state that is 2 meV an atom lower, which isn't used.", "method": "Plane-wave PAW DFT in our DFT code. rev-vdW-DF2 made the structures and vibrations, from starts that learned potentials proposed, and r²SCAN+rVV10, optB88-vdW and RPBE are single points on those structures. optB88-vdW is close kin to rev-vdW-DF2, so their agreement shows little, and RPBE has no dispersion, so it binds large fragments too weakly. A star marks what is adsorbed. Each fragment is alone in its cell on a clean face, where a film that grows is crowded and rough. Energies are electronic, with no zero-point energy unless they say so. The slab is Rh72, with its lowest 36 atoms held, in a cell of 1.07 nm² by 25 Å, with a dipole correction. Its k-mesh is 2×2 shifted for structures and 3×3 for energies, which are extrapolated from a Gaussian smearing of 0.2 eV. Each energy had a search for lower electronic states. rev-vdW-DF2's also tested for a magnet, and the other methods have spin only where it found one. Wavenumbers are with the slab held still, so by the reduced mass the stretch of a bond to one of its atoms is too low, by up to about half where that atom is much the lighter. Reactants and products are each at their lowest found, and apart, from runs that aren't among those timed here. Atoms count as bonded within 1.22 times the sum of their covalent radii plus 0.1 Å, and hollows of different stacking aren't told apart.", "search": "The learned potential PET-MAD began 18 scans and 40 guesses with the bonds half made, and refined the lowest, which it also tried at 24 other places. Another learned potential climbed from 32 copies of the lowest tops. DFT tried 2 of the lowest paths, and a lower one may exist. Moves between sites and conformers are taken to be faster than the step. One calculator jumped between all these structures, which is the likely cause of any warning on its trajectory's energy.", "known_errors": ["Against 15 barriers of small molecules on Ru, Rh, Ir and NiAl, derived from measurements (three are those of functionals that match molecular beams, one of them RPBE), the mean absolute error was 0.41 eV (46% of the mean size) in rev-vdW-DF2, 0.50 (55%) in r²SCAN+rVV10, 0.35 (39%) in optB88-vdW and 0.16 (18%) in RPBE. On average rev-vdW-DF2 put the 7 from the gas 0.56 eV (77%) too low, the 5 splittings on the surface 0.29 eV (31%) too low and the 3 recombinations 0.28 eV (22%) too high. In rev-vdW-DF2, 29 differences between them of over 0.2 eV (0.87 on average) were 58% off, and 86% had the right sign. So rev-vdW-DF2 missed our pass mark (0.2 eV and 25%, with differences under 50% off and 85% right in sign). RPBE met it. Trends between faces are barely tested. No measured case had a halogen, a precursor or a large ligand, or was on Mo or a silicide.", "A random 162 steps were searched again on PET-MAD alone, about three times as hard and from another seed. In rev-vdW-DF2 its top was over 0.1 eV lower (about 14% of a typical barrier) in 24, and that much higher in 11. Only 10 of the lower ones were converged saddles that lead to the products, and those were at most 0.5 eV lower.", "As a test of the program alone, VASP made r²SCAN+rVV10 single points on the same structures for 1099 steps of smaller fragments without spin. Its barriers differed from our DFT code's by a mean 0.004 eV (0.6% of their mean size), and by at most 0.03."], "outcome": "The top is a saddle that was converged on DFT's forces, with a negative curvature along its mode. DFT relaxations from its two sides gave the structures before and after it. Those could stop at 0.05 eV/Å, so either may be a shelf and no true minimum.", "top_above_the_reactants_eV": {"rev-vdW-DF2": 0.34, "r²SCAN+rVV10": 0.34, "optB88-vdW": 0.5, "RPBE": 0.47, "range": "0.16 eV, 39% of their mean size (0.16 eV without RPBE)"}, "reaction_energy_eV": {"rev-vdW-DF2": -0.28, "r²SCAN+rVV10": -0.32, "optB88-vdW": -0.14, "RPBE": -0.19, "range": "0.18 eV, 77% of their mean size (0.18 eV without RPBE)", "signs": "agree"}, "rates": {"about": "By transition-state theory, at kT/h over the highest in free energy of the top and the two sides, with no tunnelling, diffusion or count of equivalent paths. Where two fragments meet, a constant is per site, and is to be multiplied by both coverages. The adsorbate's atoms vibrate harmonically on a rigid slab, with imaginary modes and those under 50 cm⁻¹ raised to that, which understates the entropy of what is loosely bound.", "°C": [200, 300, 400], "forward": {"rev-vdW-DF2_zero_point_change_to_the_top_eV": -0.16, "rev-vdW-DF2_prefactor_over_the_top_at_300_°C_per_s": "3.6e+12", "log10_rate_constant_per_s": {"rev-vdW-DF2": [10.6, 11.0, 11.3], "r²SCAN+rVV10": [10.6, 11.0, 11.3], "optB88-vdW": [8.9, 9.6, 10.1], "RPBE": [9.3, 9.9, 10.3], "range": [1.7, 1.4, 1.2], "range_without_RPBE": [1.7, 1.4, 1.2]}}, "backward": {"rev-vdW-DF2_zero_point_change_to_the_top_eV": 0.01, "rev-vdW-DF2_prefactor_over_the_top_at_300_°C_per_s": "5.8e+12", "log10_rate_constant_per_s": {"rev-vdW-DF2": [6.0, 7.2, 8.1], "r²SCAN+rVV10": [5.6, 6.9, 7.8], "optB88-vdW": [5.8, 7.0, 7.9], "RPBE": [5.7, 6.9, 7.8], "range": [0.4, 0.3, 0.3], "range_without_RPBE": [0.4, 0.3, 0.3]}}}, "in_rev-vdW-DF2": {"apart": {"cyclo[CH2CH2CHCHCH2CHCHCH]*": "C to 2 Rh; C to 1 Rh (×4)", "cyclo[CCH2CH2CHCHCH2CHCH]*": "C to 2 Rh; C to 1 Rh (×4)", "H*": "H to 2 Rh"}, "along_the_path": {"before": {"eV_against_the_top_on_the_structures_mesh": -0.25, "parting_C18–H19_Å": 1.15, "bonded": "C to 1 Rh (×4); C to 2 Rh; H to 1 Rh"}, "top": {"eV_against_the_top_on_the_structures_mesh": 0.0, "parting_C18–H19_Å": 1.56, "bonded": "C to 1 Rh (×4); C to 2 Rh; H to 1 Rh"}, "after": {"eV_against_the_top_on_the_structures_mesh": -0.56, "parting_C18–H19_Å": 2.88, "bonded": "C to 1 Rh (×4); C to 2 Rh; H to 3 Rh"}}, "at_the_top": {"bonds_to_the_slab_Å": {"C1–Rh(s)": [2.13], "C3–Rh(s)": [2.2], "C8–Rh(s)": [2.13], "C10–Rh(s)": [2.2], "C18–Rh(s)": [2.1, 2.11], "H19–Rh(s)": [1.62]}, "own_bonds_Å": {"C1–C3": 1.42, "C3–C5": 1.51, "C5–C8": 1.51, "C8–C10": 1.43, "C10–C12": 1.52, "C12–C15": 1.53, "C1–C18": 1.48, "C15–C18": 1.53}, "bader_charge_e": -0.21, "bader_charges_e": {"C1": -0.09, "C3": -0.08, "C5": 0.06, "C8": -0.08, "C10": -0.12, "C12": 0.06, "C15": 0.05, "C18": -0.17}, "work_function_eV": {"clean": 5.15, "with_it": 4.17}, "d_band_centre_of_the_bonded_atoms_when_clean_eV": -1.68, "largest_move_of_a_slab_atom_Å": 0.13, "wavenumbers_cm-1": "739i 93 106 132 183 222 255 278 314 346 408 457 481 516 549 611 627 724 764 778 784 818 853 865 916 928 958 977 1014 1019 1093 1141 1150 1172 1191 1201 1272 1284 1302 1311 1336 1390 1399 1404 1427 1431 1895 2737 2830 2854 2906 2923 2939 2981 2987 2987 3021", "structure_Å": "C1 0.00 0.00 1.86; H2 -1.05 -0.08 2.17; C3 0.69 1.19 2.19; H4 0.09 1.95 2.71; C5 2.17 1.36 2.44; H6 2.45 2.38 2.14; H7 2.33 1.31 3.54; C8 3.14 0.41 1.76; H9 4.04 0.92 1.38; C10 3.28 -0.98 2.02; H11 4.33 -1.36 1.94; C12 2.39 -1.73 2.99; H13 2.95 -2.56 3.47; H14 2.09 -1.04 3.80; C15 1.14 -2.29 2.30; H16 1.40 -3.21 1.74; H17 0.36 -2.56 3.03; C18 0.63 -1.23 1.33; H19 -0.61 -2.05 0.86; Rh(s) 0.13 1.15 0.07; Rh(s) 2.25 -0.62 0.12; Rh(s) -0.18 -1.48 -0.60"}}, "run_times": ["a search for a fragment's poses with the learned potential PET-MAD (91 atoms): 560 s on 16 vCPUs (AMD EPYC).", "a search for a step's saddles with the learned potential PET-MAD (91 atoms): 1,781 s on 16 vCPUs (Intel Xeon).", "rev-vdW-DF2 search for a saddle and its ends in our DFT code, with the learned potential PET-MAD choosing the steps (91 atoms): 1,689 s on 16 vCPUs (Intel Xeon).", "rev-vdW-DF2 relaxation of a slab in our DFT code (72 atoms): 34 s on 16 vCPUs (AMD EPYC).", "rev-vdW-DF2 single point on a slab in our DFT code, with a search for lower electronic states, 3 runs (72 to 91 atoms): 25 to 1,824 s each on 16 vCPUs (AMD EPYC, Intel Xeon).", "r²SCAN+rVV10 single point on a slab in our DFT code, with a search for lower electronic states, 2 runs (72 to 91 atoms): 122 to 235 s each on 16 vCPUs (AMD EPYC, Intel Xeon).", "optB88-vdW single point on a slab in our DFT code, with a search for lower electronic states, 2 runs (72 to 91 atoms): 38 to 109 s each on 16 vCPUs (AMD EPYC, Intel Xeon).", "RPBE single point on a slab in our DFT code, with a search for lower electronic states, 2 runs (72 to 91 atoms): 29 to 91 s each on 16 vCPUs (AMD EPYC, Intel Xeon).", "searches for saddles and their ends with a learned potential, and not DFT (91 atoms): 21 s on one shared H100.", "rev-vdW-DF2 force constants of an adsorbate by finite differences in our DFT code, 4 runs (91 atoms): 565 to 1,240 s each on 16 vCPUs (Intel Xeon)."]}